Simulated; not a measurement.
{"series": "CH3C(CH)CH2* → CH3CCH2* + CH*, on the clean faces of conductors", "what_changes": "the face", "about": "These values are gathered from the members' own records, and the series may have further members that aren't given here. A pair of members is compared in the methods that have both. The methods disagree on it if two put it in opposite orders, each by more than any stated margin, and it's otherwise too close to tell if one is within that margin. Signs are counted likewise. A percentage is null where the mean size is within the margin. Agreement between methods doesn't show that they're right.", "quantities": [{"quantity": "the reaction's energy, in eV", "methods_and_checks": ["Plane-wave PAW DFT. rev-vdW-DF2 made the structures and vibrations, from starts that learned potentials proposed, and r²SCAN+rVV10, optB88-vdW and RPBE are single points on those structures. optB88-vdW is close kin to rev-vdW-DF2, so their agreement shows little, and RPBE has no dispersion, so it binds large fragments too weakly. A star marks what is adsorbed. Each fragment is alone in its cell on a clean face, where a film that grows is crowded and rough. Energies are electronic, with no zero-point energy unless they say so. Against 9 binding energies of H, O and small molecules on Ru, Rh and Ir, derived from measurements, the mean absolute error was 0.33 eV (29% of the mean size) in rev-vdW-DF2, 0.49 (43%) in r²SCAN+rVV10, 0.33 (29%) in optB88-vdW and 0.29 (25%) in RPBE. In rev-vdW-DF2, all of them were too strong. RPBE's error is mostly that of NH₃ and two alkanes, which it binds too weakly or not at all. In rev-vdW-DF2, 7 differences between them of over 0.2 eV (0.61 on average) were 25% off, and 100% had the right sign. So rev-vdW-DF2 missed our pass mark (0.2 eV and 25%, with differences under 50% off and 85% right in sign). Trends between faces are barely tested. No measured case had a halogen, a precursor or a large ligand, or was on Mo or a compound."], "members": [{"member": "TiN(100)", "rev-vdW-DF2": 1.12, "r²SCAN+rVV10": 1.2, "optB88-vdW": 1.16, "RPBE": 1.31}, {"member": "η₂-CuAl(001)", "rev-vdW-DF2": 0.86, "r²SCAN+rVV10": 0.78, "optB88-vdW": 0.85, "RPBE": 0.92}], "agreement": {"margin": 0.05, "all methods but RPBE": {"on_each_member's_sign": {"agree": 2, "disagree": 0}, "on_each_pair's_order": {"agree": 1, "disagree": 0}}, "all methods": {"on_each_member's_sign": {"agree": 2, "disagree": 0}, "on_each_pair's_order": {"agree": 1, "disagree": 0}}, "r²SCAN+rVV10 against rev-vdW-DF2": {"on_each_member's_sign": {"agree": 2, "disagree": 0}, "on_each_pair's_order": {"agree": 1, "disagree": 0}, "mean_difference": 0.0, "mean_absolute_difference_as_percent_of_the_mean_size": 8.1, "mean_absolute_difference_in_changes_between_members_as_percent_of_their_mean_size": 61.5}, "optB88-vdW against rev-vdW-DF2": {"on_each_member's_sign": {"agree": 2, "disagree": 0}, "on_each_pair's_order": {"agree": 1, "disagree": 0}, "mean_difference": 0.015, "mean_absolute_difference_as_percent_of_the_mean_size": 2.5, "mean_absolute_difference_in_changes_between_members_as_percent_of_their_mean_size": 19.2}, "RPBE against rev-vdW-DF2": {"on_each_member's_sign": {"agree": 2, "disagree": 0}, "on_each_pair's_order": {"agree": 1, "disagree": 0}, "mean_difference": 0.125, "mean_absolute_difference_as_percent_of_the_mean_size": 12.6, "mean_absolute_difference_in_changes_between_members_as_percent_of_their_mean_size": 50.0}}}, {"quantity": "the barrier, as the rise from the reactants to the highest of them, the top and the products, in eV", "methods_and_checks": ["Plane-wave PAW DFT. rev-vdW-DF2 made the structures and vibrations, from starts that learned potentials proposed, and r²SCAN+rVV10, optB88-vdW and RPBE are single points on those structures. optB88-vdW is close kin to rev-vdW-DF2, so their agreement shows little, and RPBE has no dispersion, so it binds large fragments too weakly. A star marks what is adsorbed. Each fragment is alone in its cell on a clean face, where a film that grows is crowded and rough. Energies are electronic, with no zero-point energy unless they say so. Against 15 barriers of small molecules on Ru, Rh, Ir and NiAl, derived from measurements (three are those of functionals that match molecular beams, one of them RPBE), the mean absolute error was 0.41 eV (46% of the mean size) in rev-vdW-DF2, 0.50 (55%) in r²SCAN+rVV10, 0.35 (39%) in optB88-vdW and 0.16 (18%) in RPBE. On average rev-vdW-DF2 put the 7 from the gas 0.56 eV (77%) too low, the 5 splittings on the surface 0.29 eV (31%) too low and the 3 recombinations 0.28 eV (22%) too high. In rev-vdW-DF2, 29 differences between them of over 0.2 eV (0.87 on average) were 58% off, and 86% had the right sign. So rev-vdW-DF2 missed our pass mark (0.2 eV and 25%, with differences under 50% off and 85% right in sign). RPBE met it. Trends between faces are barely tested. No measured case had a halogen, a precursor or a large ligand, or was on Mo or a silicide."], "members": [{"member": "TiN(100)", "rev-vdW-DF2": 1.63, "r²SCAN+rVV10": 1.91, "optB88-vdW": 1.74, "RPBE": 1.97}, {"member": "η₂-CuAl(001)", "rev-vdW-DF2": 2.32, "r²SCAN+rVV10": 2.34, "optB88-vdW": 2.35, "RPBE": 2.53}], "agreement": {"margin": 0.05, "all methods but RPBE": {"on_each_member's_sign": {"agree": 2, "disagree": 0}, "on_each_pair's_order": {"agree": 1, "disagree": 0}}, "all methods": {"on_each_member's_sign": {"agree": 2, "disagree": 0}, "on_each_pair's_order": {"agree": 1, "disagree": 0}}, "r²SCAN+rVV10 against rev-vdW-DF2": {"on_each_member's_sign": {"agree": 2, "disagree": 0}, "on_each_pair's_order": {"agree": 1, "disagree": 0}, "mean_difference": 0.15, "mean_absolute_difference_as_percent_of_the_mean_size": 7.6, "mean_absolute_difference_in_changes_between_members_as_percent_of_their_mean_size": 37.7}, "optB88-vdW against rev-vdW-DF2": {"on_each_member's_sign": {"agree": 2, "disagree": 0}, "on_each_pair's_order": {"agree": 1, "disagree": 0}, "mean_difference": 0.07, "mean_absolute_difference_as_percent_of_the_mean_size": 3.5, "mean_absolute_difference_in_changes_between_members_as_percent_of_their_mean_size": 11.6}, "RPBE against rev-vdW-DF2": {"on_each_member's_sign": {"agree": 2, "disagree": 0}, "on_each_pair's_order": {"agree": 1, "disagree": 0}, "mean_difference": 0.275, "mean_absolute_difference_as_percent_of_the_mean_size": 13.9, "mean_absolute_difference_in_changes_between_members_as_percent_of_their_mean_size": 18.8}}}]}